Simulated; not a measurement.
{"formula": "CsMnBr2Cl", "space_group": "P4/mmm", "property": "magnetic ground state among collinear orders", "method": {"name": "r²SCAN+U+rVV10 (U = 1.7 eV on Mn)", "program": "dft", "known_error": "On oxides and halides with a U in our tests, it told rightly whether a magnet has a net moment or is an antiferromagnet in 158 of 184, missed measured ordered moments by 0.3 μB on average, and gave an order to 10 of 11 that really have none. Its competing phases and elements may have used any of our builds. Put on one zero, their energies agreed within 0.13 meV per atom in nine of ten, but about one magnetic run in fifty ended in another state."}, "notes": ["The moments are spins alone, and a site's is that within a sphere whose radius is about 0.4 of its atom's shortest bond.", "In our tests on five chlorides and bromides, the gap in r²SCAN with a U was up to 1.5 eV too narrow."], "caution": "Some of these results are doubtful; see the notes after them.", "values": {"magnetic_order": "antiferromagnetic", "kind_of_order_is_decided_in_this_method": true, "net_moment_μB_per_formula_unit": 0.0, "site_moments_μB": {"Mn": [4.46, -4.46]}, "list_of_orders": [{"order": "the ground state's order (spins opposed in all of the Mn–Mn pairs at 5.07 Å and all at 5.40 Å)", "energy_meV_per_magnetic_atom": -33}, {"order": "spins opposed in none of the Mn–Mn pairs at 5.07 Å and all at 5.40 Å", "energy_meV_per_magnetic_atom": -26}, {"order": "spins opposed in all of the Mn–Mn pairs at 5.07 Å and half at 5.40 Å", "energy_meV_per_magnetic_atom": -24}, {"order": "spins opposed in none of the Mn–Mn pairs at 5.07 Å and half at 5.40 Å", "energy_meV_per_magnetic_atom": -14.9}, {"order": "parallel spins", "energy_meV_per_magnetic_atom": 0}]}, "structure": {"cell": {"a": 5.397, "c": 5.072}, "sites": [["Cs", "1a", 0, 0, 0], ["Mn", "1d", 0.5, 0.5, 0.5], ["Br", "2e", 0, 0.5, 0.5], ["Cl", "1c", 0.5, 0.5, 0]], "relaxed_in": "r²SCAN+U+rVV10 (U = 1.7 eV on Mn)", "starting_structure": "a calculated one from the Alexandria database"}, "ground_state": {"method": "r²SCAN+U+rVV10", "program": "dft", "energy_above_hull_meV_per_atom": 23}, "notes_on_the_results": {"notes": ["By their coarse meshes of k-points, the list's energies can be several meV off.", "Spins are opposed in all of the Mn–Mn pairs at 5.07 Å and in all at 5.40 Å. The spins form alternating (111) layers, 3.0 Å apart. The pairs that Br or Cl bridges at over 140° are Mn–Cl–Mn at 5.07 Å (180°), all opposed; and Mn–Br–Mn at 5.40 Å (180°), all opposed.", "This is the lowest state found from six collinear starts. The list's distances and energies, per Mn, are from rougher runs with fewer k-points, on the structure relaxed from parallel spins. With the full k-points, and relaxed only where that promised a gain, this state lies 32 meV per Mn below parallel spins. Relaxing this order promised next to no gain, so its structure is the one to which the parallel start relaxed. The list leaves out further states, from −13.0 up."]}}